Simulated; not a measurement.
{"formula": "CaCo", "space_group": "R-3m", "property": "magnetocrystalline anisotropy and orbital moments", "method": {"name": "r²SCAN with spin–orbit coupling, in the projected form, by second variation, summed by tetrahedra", "program": "dft", "known_error": "On 20 ferromagnetic metals in our tests, given their measured structures and orders, it had the measured easy direction for 16 and the anisotropy constant within a factor of two for 10, but another order can reverse its sign. r²SCAN has no unique form for spins that can tilt. On 60 random magnets with small cells, in the DFT code but with smearing, older PAW data and coarser k-meshes, the spin–orbit part in its multicollinear form, which we trust less, differed from the projected form's by a median of 21%, and had the other sign for 6. In the projected form, second variation came within 10% of self-consistent runs for 56 of the 58 of those that had both."}, "notes": ["The anisotropy is for 0 K, and includes the dipolar energy. We haven't tested the orbital moments against measurements.", "The remaining notes are on the crystal's structure and ground state.", "r²SCAN puts the magnetic metals Cr, Fe and Co too low in energy beside many of their compounds, so one that has been made can seem unstable, most of all where that element is among its competing phases.", "r²SCAN+rVV10 can give a metal moments that are too large, or that the real one lacks, and can choose the wrong order."], "caution": "The crystal's structure or ground state is in some doubt; see the notes after the results.", "structure": {"cell": {"a": 3.866, "c": 22.974}, "sites": [["Ca", "6c", 0, 0, 0.0879], ["Co", "6c", 0, 0, 0.333]], "relaxed_in": "r²SCAN+rVV10", "starting_structure": "a calculated one from the Alexandria database"}, "values": {"anisotropy_constant_MJ_per_m3": -0.39, "anisotropy_energy_meV_per_magnetic_atom": -0.12, "easy_plane_at_right_angles_to": "c", "direction_is_clear_of_the_k_point_error": true, "orbital_moments_μB": {"spins along c": {"Ca": 0.0, "Co": 0.054}, "spins along a": {"Ca": -0.002, "Co": 0.066}}}, "ground_state": {"method": "r²SCAN+rVV10", "program": "dft", "energy_above_hull_meV_per_atom": 114, "magnetic_order": "antiferromagnetic"}, "notes_on_the_results": {"notes": ["In the calculated order, spins are parallel out to 6.70 Å, and opposed in all of the Co–Co pairs at 7.67 Å and in none at 7.73 Å. The real crystal's pattern can be another.", "Spin–orbit coupling is added to the collinear state by second variation. In r²SCAN the spin moments within atomic spheres are Ca ±0.09, Co ±1.61 μB.", "The spins lie in the plane at right angles to c. Along c they cost 0.120 meV per magnetic atom more, so K = −0.387 MJ/m³, to within about 0.021 from the k-points and how they are summed.", "In meV per magnetic atom, the energy along a less that along c is made of −0.083 from spin–orbit coupling in second variation with smearing, +0.013 from removing the smearing and −0.049 from the dipolar fields between the atoms (without a sample's shape). Half the change in each element's spin–orbit energy is Ca +0.002, Co −0.086. That splits what two elements cause together equally between them, and would add up to the first part if second order were exact.", "Orbital moments are means over a site's atoms, projected on orthogonalised (Löwdin) atomic orbitals, in second variation, and positive where parallel to the atom's spin.", "The dipolar part is summed over the spin density of the run without spin–orbit coupling. It leaves out each atom's field on itself, taking an atom to be all the points that lie nearest to it. With touching spheres as the atoms, it would be −0.054 meV per magnetic atom, in place of −0.049.", "In its projected form, r²SCAN sees the spin density only along the direction that is being tested, so a tilt of the spins away from that direction has no exchange field.", "The finest k-mesh has 1,600 points. The directions' energies are summed on it by tetrahedra, which have no smearing but converge more slowly with the k-mesh. The density, the spin and orbital moments and the elements' shares have a Gaussian smearing of 0.1 eV. The PAW data and the cutoff, of 561 eV, are the defaults of the DFT code.", "The remaining notes are on the crystal's structure and ground state.", "Against the structure on which the magnetic orders were first compared, the lowest one's relaxation strains the crystal by up to 2.9%."]}, "run_times": {"this_property": ["r²SCAN single point (8 atoms, 200 k-points, spin-polarised): 27 s on 4 vCPUs (Intel Xeon).", "NumPy and SciPy, dipolar sum over the spin density: 6 s on 4 vCPUs (Intel Xeon).", "r²SCAN single point with force-theorem magnetic anisotropy, continued from the converged state, 2 runs (8 atoms, 200 k-points, spin-polarised): 98 s and 5.3 min (1,600-point k-mesh for the non-self-consistent bands) on 4 vCPUs (Intel Xeon).", "Together these used 30 vCPU-minutes."]}}